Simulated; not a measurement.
{"formula": "C18H18N4O6", "space_group": "P1", "property": "orbital make-up of the electronic states", "method": {"name": "r²SCAN+rVV10, with Löwdin's projections of the states", "program": "our DFT code", "known_error": "In our tests on 61 crystals, our DFT code and VASP agreed within 0.05 eV on a centre and 1 point on a share nine times in ten, but another choice of orbitals often changes a share by 10 to 60% of itself, and typically moves a centre by 0.1 eV, or by 0.3 for an early metal's d and 0.7 for a metal's p."}, "notes": ["Our DFT code projects the states on free atoms' orbitals, made orthogonal by Löwdin's method, and our own script averages over energy, so counts and shares are approximate.", "A shell's centre is the mean energy of the middle 80% of its filled states, over all its element's atoms, and its marks are the means around their 10% and 90% points. Its count includes its share of the bonds, so a formally empty shell has one too.", "Energies are from the valence-band top, and states are counted down to −12 eV. A shell may have gaps between its marks, so its centre is a mean and needn't be a level. Weight in a distant band can pull a mark far out, and the centre too.", "The shares of the highest filled and the lowest empty state are means over any states that are degenerate with them. Those within 0.3 eV can differ, since a flatter band nearby can outweigh that state.", "The rest of the states lies in shells that aren't named, such as most elements' outer s, or in no orbital, as between the atoms."], "caution": "Some of these results are doubtful; see the notes after them.", "structure": {"cell": {"a": 4.641, "b": 5.562, "c": 16.403, "alpha": 89.93, "beta": 91.28, "gamma": 98.35}, "sites": [["C", "1a", 0, 0, 0], ["C", "1a", 0.0161, 0.9267, 0.6021], ["C", "1a", 0.0297, 0.8234, 0.303], ["C", "1a", 0.0783, 0.7577, 0.0324], ["C", "1a", 0.1709, 0.5191, 0.4282], ["C", "1a", 0.1843, 0.962, 0.7652], ["C", "1a", 0.2054, 0.7776, 0.6332], ["C", "1a", 0.198, 0.6193, 0.9632], ["C", "1a", 0.2541, 0.9025, 0.3587], ["C", "1a", 0.2901, 0.7963, 0.7151], ["C", "1a", 0.3265, 0.7515, 0.4211], ["C", "1a", 0.3422, 0.613, 0.1459], ["C", "1a", 0.6299, 0.4917, 0.2527], ["C", "1a", 0.8743, 0.5909, 0.3098], ["C", "1a", 0.8947, 0.2829, 0.7953], ["C", "1a", 0.9099, 0.0918, 0.653], ["C", "1a", 0.9458, 0.4405, 0.373], ["C", "1a", 0.9908, 0.1153, 0.7362], ["H", "1a", 0.2026, 0.1207, 0.9867], ["H", "1a", 0.2284, 0.3973, 0.4755], ["H", "1a", 0.2484, 0.9751, 0.8291], ["H", "1a", 0.2888, 0.648, 0.5943], ["H", "1a", 0.373, 0.0839, 0.3531], ["H", "1a", 0.4374, 0.6798, 0.7401], ["H", "1a", 0.4639, 0.9336, 0.0903], ["H", "1a", 0.4291, 0.4415, 0.2861], ["H", "1a", 0.5048, 0.8142, 0.4632], ["H", "1a", 0.6796, 0.3297, 0.2212], ["H", "1a", 0.6695, 0.317, 0.7956], ["H", "1a", 0.779, 0.5201, 0.9162], ["H", "1a", 0.8266, 0.2587, 0.3789], ["H", "1a", 0.8747, 0.964, 0.9431], ["H", "1a", 0.8798, 0.6505, 0.0545], ["H", "1a", 0.9571, 0.2204, 0.0906], ["H", "1a", 0.9517, 0.9188, 0.5382], ["H", "1a", 0.9779, 0.9421, 0.254], ["O", "1a", 0.1911, 0.4127, 0.1483], ["O", "1a", 0.4597, 0.6119, 0.9579], ["O", "1a", 0.5814, 0.6724, 0.1933], ["O", "1a", 0.611, 0.388, 0.6593], ["O", "1a", 0.6656, 0.228, 0.5418], ["O", "1a", 0.8281, 0.1116, 0.0541], ["N", "1a", 0.0874, 0.3758, 0.8481], ["N", "1a", 0.2905, 0.8003, 0.0981], ["N", "1a", 0.7162, 0.2458, 0.6154], ["N", "1a", 0.9967, 0.512, 0.9081]], "relaxed_in": "r²SCAN+rVV10", "starting_structure": "a measured one from the Crystallography Open Database"}, "values": {"filled_shells": {"C 2p": {"electrons_per_atom": 2.7, "centre_eV": -5.05, "lower_mark_eV": -9.4, "upper_mark_eV": -1.2}, "H 1s": {"electrons_per_atom": 0.7, "centre_eV": -5.93, "lower_mark_eV": -10.1, "upper_mark_eV": -2.5}, "O 2p": {"electrons_per_atom": 4.5, "centre_eV": -3.89, "lower_mark_eV": -8.5, "upper_mark_eV": -1.3}, "N 2p": {"electrons_per_atom": 3.1, "centre_eV": -5.9, "lower_mark_eV": -10.3, "upper_mark_eV": -1.0}}, "shares_within_0.3_eV_of_the_valence_band_top_percent": {"C 2p": 90, "H 1s": 5, "O 2p": 3, "N 2p": 2, "the rest": 1}, "shares_within_0.3_eV_of_the_conduction_band_bottom_percent": {"O 2p": 38, "C 2p": 31, "N 2p": 28, "the rest": 3}, "shares_of_the_highest_filled_state_percent": {"C 2p": 91, "H 1s": 5, "O 2p": 2, "N 2p": 1, "the rest": 1}, "shares_of_the_lowest_empty_state_percent": {"O 2p": 37, "C 2p": 34, "N 2p": 26, "the rest": 3}}, "ground_state": {"method": "r²SCAN+rVV10", "program": "our DFT code", "energy_above_hull_meV_per_atom": 301, "magnetic_order": "none"}, "notes_on_the_results": {"notes": ["What a shell has below the lowest energy that is counted, as in the 2s bands of N, O and F, is left out, so its count can be short. That limit may run through a band here, so the marks and centres of H 1s and N 2p may depend on it.", "The remaining notes are on the crystal's structure and ground state.", "In our tests on crystals of molecules, so narrow a gap in r²SCAN+rVV10 was typically 25 to 40% narrower than HSE06's, which may itself be too narrow."]}, "run_times": {"this_property": ["Our DFT code, r²SCAN+rVV10 single point with density of states (46 atoms, 90 k-points, 480-point k-mesh for the density of states): 3.1 min on 16 vCPUs (AMD EPYC)."]}}